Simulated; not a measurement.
{"formula": "Rb2U2ZrSe6", "space_group": "C2/m", "property": "Bader charges", "method": {"name": "r²SCAN+rVV10, with Bader's analysis of the density", "program": "our DFT code", "known_error": "In our tests on over 100 crystals, our DFT code's and VASP's mean charges of an element differed by 0.01 e in the median, and by about 0.3 e at most, in perchlorates, where our DFT code's match a calculation with all the electrons."}, "notes": ["A Bader charge is not an oxidation state: in a salt it's usually smaller, and in an alloy it also counts how the atoms share the space.", "Our own script averages the atoms' charges, and gives any maximum of the density on a bond between two like atoms of a non-metal or metalloid to those atoms.", "Electrons between the atoms, as in an electride, count as an atom's unless the density has a maximum there.", "The values leave out spin–orbit coupling.", "The remaining notes are on the crystal's structure and ground state.", "A partly filled 5f shell has several states in r²SCAN, and a calculation can end in one that is up to 0.1 eV per atom above the lowest, with another gap and another ranking of the magnetic orders.", "The ground state's moments on uranium are the spins alone, without the orbital moments that spin–orbit coupling brings. The real moments on uranium, and their order, may be quite different, or they may vanish.", "r²SCAN puts the filled 5f levels of uranium too high and the empty ones too low, which can close a gap, and then makes its magnetic order unreliable.", "r²SCAN+rVV10 can give a metal moments that are too large, or that the real one lacks, and can choose the wrong order."], "caution": "The crystal's structure or ground state is in some doubt; see the notes after the results.", "values": {"mean_charges_e": {"Rb": 0.81, "U": 1.85, "Zr": 1.98, "Se": -1.22}, "mean_basin_volumes_Å3": {"Rb": 29.1, "U": 22.1, "Zr": 14.3, "Se": 37.3}}, "structure": {"cell": {"a": 7.153, "b": 12.271, "c": 8.446, "beta": 106.77}, "sites": [["Rb", "4g", 0, 0.1709, 0], ["U", "4h", 0, 0.3334, 0.5], ["Zr", "2c", 0, 0, 0.5], ["Se", "4i", 0.2469, 0, 0.3047], ["Se", "8j", 0.2257, 0.1568, 0.6963]], "relaxed_in": "r²SCAN+rVV10", "starting_structure": "a calculated one from the Alexandria database"}, "ground_state": {"method": "r²SCAN+rVV10", "program": "our DFT code", "energy_above_hull_meV_per_atom": 9, "magnetic_order": "ferromagnetic", "kind_of_order_is_decided_in_this_method": false}, "notes_on_the_results": {"notes": ["The basins leave out 4% of the cell, where the density is under 0.001 electrons per bohr³.", "The remaining notes are on the crystal's structure and ground state.", "The magnetic order is undecided, since an order that lay near or below parallel spins in rougher runs has no final run on this structure.", "The ground state's bands, in r²SCAN+rVV10, touch or overlap only slightly, and that functional can close a real gap.", "Spin–orbit coupling takes the ground state's density of states at the Fermi level from 0.10 to 0.14 per eV per atom."]}, "run_times": {"this_property": ["Our DFT code, r²SCAN+rVV10 single point with Bader charges, with its SCF unconverged (22 atoms, 144 k-points, spin-polarised): 32 min on 16 vCPUs (Intel Xeon).", "Our DFT code, r²SCAN+rVV10 single point with Bader charges (22 atoms, 144 k-points, spin-polarised): 22 min on 32 vCPUs (Intel Xeon).", "Together these used 20 vCPU-hours."]}}